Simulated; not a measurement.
{"title": "HF breaking the Ge–Ge back bond of (*Ge)₂(*GeH)Ge(SH), on Ge(100)-(2×1), with one SH and one H on each dimer, and every SH on the same side of the row, at site 2", "sort": "cleavage of a back bond", "process": "chemical etching, by neutral molecules or atoms in a vacuum, with no ions, light or solvent", "equation": "(*Ge)₂(*GeH)Ge(SH) + HF(g) → (*Ge)(*GeH)GeF(SH) + *GeH", "notation": "A star marks an atom that is bound to the rest of the solid, a dot a dangling bond, and (g) one molecule or atom in the gas.", "surface": "Ge(100)-(2×1), with one SH and one H on each dimer, and every SH on the same side of the row.", "molecules": ["HF, hydrogen fluoride"], "series": [{"series": "A molecule breaks one of a surface atom's bonds (the proton's relay: none; the surface: Ge(100)-(2×1), with one SH and one H on each dimer, and every SH on the same side of the row; the site: 2; the bond: to *Ge (a back bond); the atom's end groups: (SH); the atom's bonds to the solid: 3)", "what_changes": "the etchant", "here": "HF"}, {"series": "A molecule breaks one of a surface atom's bonds (the etchant: HF; the surface: Ge(100)-(2×1), with one SH and one H on each dimer, and every SH on the same side of the row; the site: 2; the bond: to *Ge (a back bond); the atom's end groups: (SH); the atom's bonds to the solid: 3)", "what_changes": "the proton's relay", "here": "none"}, {"series": "A molecule breaks one of a surface atom's bonds (the etchant: HF; the proton's relay: none; the surface: Ge(100)-(2×1), with one SH and one H on each dimer, and every SH on the same side of the row; the site: 2; the atom's end groups: (SH); the atom's bonds to the solid: 3; the kind of bond: one to the solid)", "what_changes": "the bond", "here": "to *Ge (a back bond)"}, {"series": "A molecule breaks one of a surface atom's bonds (the etchant: HF; the proton's relay: none; the atom's end groups: (SH); the atom's bonds to the solid: 3; the kind of bond: one to the solid)", "what_changes": "the surface and its site, and where an atom has unlike bonds the one that breaks", "here": "Ge(100)-(2×1), with one SH and one H on each dimer, and every SH on the same side of the row; site 2; (*Ge)₂(*GeH)Ge(SH); bond to *Ge (a back bond)"}], "method": {"slab": "The slab was cut from the bulk crystal, with 7 atomic layers and an H-capped back. The lowest 2 layers and their H are held. The best arrangements from annealing with the learned potential PET-MAD-S were at most 0.01 eV lower in DFT. For this record DFT relaxed all but the 32 held atoms of the slab's 84 (Ge₅₆H₂₄S₄), in a periodic cell of 11.31 by 11.31 Å at 90° (1.28 nm²) that is 25 Å high.", "dft": "Plane-wave PAW DFT, with a cutoff of 570 eV (around which the plane waves fade out), a 2×2 mesh of k-points shifted from Γ by 0.5 and 0.5 of a step, Gaussian smearing of 0.01 eV and a dipole correction. Each gas is one molecule in a box, at the same cutoff. Structures were converged on r²SCAN+rVV10's own forces, to 0.03 eV/Å unless a doubt says otherwise, by our optimiser, in which a learned potential only chooses the next point. Each energy is then a single point with a search for lower electronic states, magnetic ones included. The values in HSE06-D3(BJ), rev-vdW-DF2, RPBE and ωB97M-V are such single points on r²SCAN+rVV10's structures, and not those methods' own minima or saddles. RPBE has no dispersion term, so can put a state that dispersion binds, as it does a large adsorbed molecule, far too high.", "search": "Paths were searched with the potential PET-MAD (PET-MAD-S 1.6, learned from r²SCAN without spin), with D3(BJ) added. From 2 choices of reacting atoms it relaxed 98 poses with the bonds half made, tried to climb from 7 of them to saddles, and drove the bonds from 26 other starts, and found 5 paths, repeats included. 3 of the lowest paths were then tried in DFT. The record gives one that runs downhill from the gas if there is one, and otherwise the lowest, preferring those without side reactions. Each saddle has a negative curvature in DFT, and was followed down on both sides. A lower path, or another reaction altogether, may exist. Any barrier between the gas and the path's start wasn't searched for in DFT. Beside those counts, a second search from 24 new starts, with another learned potential, offered DFT two further paths. The path that is given came from it. The lowest product was also sought by a second search, from new starts.", "zero_point_terms": "They are harmonic, from the vibrations of 12 atoms at and around the reacting bonds, with all the others held.", "warnings": "The optimiser's points go through the program's interface for dynamics, which can warn of a trajectory's energy whenever the search jumps to an unrelated structure. A real change of electronic state at a given structure shows against its single point, and is then listed as a doubt."}, "known_errors": ["Where 17 saddles from the same search were set against experiments, mostly for small molecules on silicon and metals, r²SCAN+rVV10's energy from the gas was off by 0.38 eV on average (70% of their mean size), and too low in 16. Against seven measured activation energies of eliminations from silanes, halodisilanes and germanes in the gas, r²SCAN+rVV10 with zero-point terms was off by 0.18 eV on average (8%), and missed our mark on the changes between like reactions (0.28 eV off, or about 100% of their mean size). On those molecules ωB97M-V (7%) and CCSD(T) (5%) met our marks. The highest step of one atom's removal didn't predict the measured activation energies of eight whole etches of Si and SiO₂, and missed our mark. Three of those, all by halogens or their atoms, had a stage for which no path to a stable product was found, and the other five were off by 0.8 eV on average (about 80%).", "In a random 44 steps with a whole barrier, a harder search from another seed moved that by a mean 0.04 eV (3%), and lowered no highest saddle by over 0.05 eV, but in two it found only a barrier 0.3 or 0.5 eV (5 or 48%) higher. Of eight with a partial or stray path, it lowered one by 1.05 eV (75% of those barriers' mean). Of 11 with no barrier, it gave a saddle in one. ", "Energies are electronic ones, extrapolated to no smearing, with no zero-point, thermal or entropy terms and no spin–orbit coupling. They hold for this slab and coverage, and the slab's size wasn't varied for this case."], "doubts": ["Some of these results are doubtful; see the notes after them."], "reacting_bonds": {"mechanism_searched": "The reacting Ge atom gains F, and the Ge atom from which it parts gains H.", "site_and_mechanism": "directly", "bonds_to_form": ["Ge49–F85", "Ge42–H86"], "bonds_to_break": ["F85–H86", "Ge49–Ge42"]}, "outcome": "One saddle was found on the path.", "values": [{"quantity": "barrier", "definition": "The energy of the saddle less that of the path's start.", "eV": {"r²SCAN+rVV10": 1.97, "HSE06-D3(BJ)": 2.1, "rev-vdW-DF2": 1.8, "RPBE": 1.91, "ωB97M-V": 2.14}, "agreement": "The slab's 4 methods with dispersion span 0.34 eV, or 17% of r²SCAN+rVV10's value.", "zero_point_term_to_add_eV": {"r²SCAN+rVV10": -0.11}}, {"quantity": "saddle's energy from the gas", "definition": "The energy of the saddle less that of the reactants apart. It's negative where the saddle lies below the gas's level.", "eV": {"r²SCAN+rVV10": 1.45, "HSE06-D3(BJ)": 1.67, "rev-vdW-DF2": 1.35, "RPBE": 1.79, "ωB97M-V": 1.68}, "agreement": "The slab's 4 methods with dispersion agree on the sign, and span 0.33 eV, or 23% of r²SCAN+rVV10's value. RPBE, without dispersion, has the same sign as r²SCAN+rVV10.", "zero_point_term_to_add_eV": {"r²SCAN+rVV10": -0.05}}, {"quantity": "reverse barrier", "definition": "The energy of the saddle less that of the path's end.", "eV": {"r²SCAN+rVV10": 1.07, "HSE06-D3(BJ)": 1.07, "rev-vdW-DF2": 0.92, "RPBE": 0.96, "ωB97M-V": 1.23}, "agreement": "The slab's 4 methods with dispersion span 0.31 eV, or 29% of r²SCAN+rVV10's value.", "zero_point_term_to_add_eV": {"r²SCAN+rVV10": -0.05}}, {"quantity": "adsorption energy", "definition": "The energy of the path's start less that of the reactants apart. It's negative where the gas binds, before it reacts. Only places near the reacting sites were searched.", "eV": {"r²SCAN+rVV10": -0.53, "HSE06-D3(BJ)": -0.43, "rev-vdW-DF2": -0.45, "RPBE": -0.12, "ωB97M-V": -0.47}, "agreement": "The slab's 4 methods with dispersion agree on the sign, and span 0.10 eV, or 19% of r²SCAN+rVV10's value. RPBE, without dispersion, has the same sign as r²SCAN+rVV10.", "zero_point_term_to_add_eV": {"r²SCAN+rVV10": 0.06}}, {"quantity": "reaction energy", "definition": "The energy of the path's end less that of the reactants apart. It's negative where the step releases energy. The product is the minimum in which this path ends, and may not be the lowest.", "eV": {"r²SCAN+rVV10": 0.37, "HSE06-D3(BJ)": 0.6, "rev-vdW-DF2": 0.43, "RPBE": 0.83, "ωB97M-V": 0.44}, "agreement": "The slab's 4 methods with dispersion agree on the sign, and span 0.23 eV, or 62% of r²SCAN+rVV10's value. RPBE, without dispersion, has the same sign as r²SCAN+rVV10.", "zero_point_term_to_add_eV": {"r²SCAN+rVV10": 0.0}}, {"quantity": "reaction energy to the lowest product found", "definition": "The same equation's energy, to the lowest product found, which another step's search on this surface had reached, and DFT relaxed again here. No path to that product was calculated. This case's series take this value. Its route or site: directly. In it Ge41 is bonded to H86, Ge36, Ge33 and Ge56; Ge49 is bonded to F85, S73, Ge52 and Ge42; F85 is bonded to Ge49; H86 is bonded to Ge41.", "eV": {"r²SCAN+rVV10": 0.13, "HSE06-D3(BJ)": 0.38, "rev-vdW-DF2": 0.23, "RPBE": 0.66, "ωB97M-V": 0.2}, "agreement": "The slab's 4 methods with dispersion agree on the sign, and span 0.25 eV, or 192% of r²SCAN+rVV10's value. RPBE, without dispersion, has the same sign as r²SCAN+rVV10."}], "rate_constants": {"about": "log₁₀ of rates in s⁻¹ over one saddle at one site, by harmonic transition-state theory. Each takes its method's energies, and r²SCAN+rVV10's quantum vibrations of the atoms that the zero-point terms cover, with those under 50 cm⁻¹ raised to that. The spread is that of the methods with dispersion. It isn't the whole error, since tunnelling, other paths, anharmonic motion and the other atoms' entropy are left out. None is given where a barrier is too low for the theory, or from a molecule that the method binds by under 3kT. They haven't been checked against measurements, and aren't rates of growth or etching.", "tables": [{"of": "From the gas over the saddle. It's for a free site and an ideal gas at 1 Torr, and holds while adsorbed molecules mostly desorb again. None is given where they would mostly fill the site.", "rates": [{"celsius": 25, "log10_per_second": {"r²SCAN+rVV10": -20.5, "HSE06-D3(BJ)": -24.3, "rev-vdW-DF2": -18.9, "RPBE": -26.3, "ωB97M-V": -24.4}, "spread_in_decades": 5.5}, {"celsius": 250, "log10_per_second": {"r²SCAN+rVV10": -10.5, "HSE06-D3(BJ)": -12.7, "rev-vdW-DF2": -9.6, "RPBE": -13.9, "ωB97M-V": -12.7}, "spread_in_decades": 3.1}, {"celsius": 600, "log10_per_second": {"r²SCAN+rVV10": -5.1, "HSE06-D3(BJ)": -6.4, "rev-vdW-DF2": -4.6, "RPBE": -7.1, "ωB97M-V": -6.5}, "spread_in_decades": 1.9}]}, {"of": "From the path's start over the saddle. The molecule can desorb instead, so this doesn't rank gases by how readily they react.", "rates": [{"celsius": 25, "log10_per_second": {"r²SCAN+rVV10": -19.0, "HSE06-D3(BJ)": -21.3, "rev-vdW-DF2": -16.2, "RPBE": null, "ωB97M-V": -21.9}, "spread_in_decades": 5.7}, {"celsius": 250, "log10_per_second": {"r²SCAN+rVV10": -5.5, "HSE06-D3(BJ)": -6.8, "rev-vdW-DF2": -3.9, "RPBE": null, "ωB97M-V": -7.2}, "spread_in_decades": 3.3}, {"celsius": 600, "log10_per_second": {"r²SCAN+rVV10": 1.7, "HSE06-D3(BJ)": 0.9, "rev-vdW-DF2": 2.7, "RPBE": null, "ωB97M-V": 0.7}, "spread_in_decades": 2.0}]}, {"of": "Backwards from the path's end over the saddle.", "rates": [{"celsius": 25, "log10_per_second": {"r²SCAN+rVV10": -4.6, "HSE06-D3(BJ)": -4.5, "rev-vdW-DF2": -2.0, "RPBE": -2.7, "ωB97M-V": -7.3}, "spread_in_decades": 5.3}, {"celsius": 250, "log10_per_second": {"r²SCAN+rVV10": 2.9, "HSE06-D3(BJ)": 3.0, "rev-vdW-DF2": 4.4, "RPBE": 4.0, "ωB97M-V": 1.4}, "spread_in_decades": 3.0}, {"celsius": 600, "log10_per_second": {"r²SCAN+rVV10": 7.0, "HSE06-D3(BJ)": 7.0, "rev-vdW-DF2": 7.9, "RPBE": 7.6, "ωB97M-V": 6.1}, "spread_in_decades": 1.8}]}]}, "states": {"about": "All of these are r²SCAN+rVV10's, unless a key names another method. An atom's number is its place in the cell, and a bonded neighbour is any atom within about 1.3 times the sum of the covalent radii, which at a saddle can be a mere contact. Energies count from the surface before the step, with any arriving gas far away. An imaginary wavenumber is from DFT's curvature along a direction that the optimiser's model gave, so its size is a lower limit. Stiff vibrations are the harmonic ones above 1300 cm⁻¹, of the atoms around the reacting bonds alone. Bader's charges are left out where their basins were doubtful, and on a slab with covalent bonds between like atoms, where their signs can mislead. Löwdin's are on another scale, and are too positive by the electrons that their orbitals miss, as their mean shows. A slab's gap and edges are those of the whole thin slab at its k-points, surface states and underside included, so they aren't the material's own. Those points omit Γ, so they can overstate even the slab's gap, and serve only to compare states. Where a molecule has no bound empty level, its LUMO is a state of its box. The dipole is the whole cell's, and is positive where its positive end is on top.", "in_order": [{"state": "the surface before the step", "is": "a minimum", "lengths_Å": {"Ge49–Ge42": 2.45}, "stiff_vibrations_per_cm": [2068, 2658], "bonded_neighbours_Å": {"Ge42": "Ge37 2.45, Ge50 2.45, Ge49 2.45, Ge34 2.47", "Ge49": "S73 2.26, Ge42 2.45, Ge41 2.46, Ge52 2.50"}, "loewdin_charges_e": {"Ge42": -0.01, "Ge49": 0.19, "mean of all atoms": 0.03}, "gap_eV": {"r²SCAN+rVV10": 1.38, "HSE06-D3(BJ)": 1.78}, "band_edges_from_the_vacuum_eV": {"r²SCAN+rVV10": {"highest_filled": -5.39, "lowest_empty": -4.02}, "HSE06-D3(BJ)": {"highest_filled": -5.61, "lowest_empty": -3.83}}, "dipole_e_Å": -0.36}, {"state": "the arriving gas", "is": "a molecule of HF", "lengths_Å": {"F85–H86": 0.92}, "stiff_vibrations_per_cm": [4095], "bonded_neighbours_Å": {"F85": "H86 0.92", "H86": "F85 0.92"}, "loewdin_charges_e": {"F85": -0.46, "H86": 0.53, "mean of all atoms": 0.04}, "homo_lumo_gap_eV": {"r²SCAN+rVV10": 9.73, "HSE06-D3(BJ)": 10.74}}, {"state": "the path's start", "is": "a minimum", "energy_eV": -0.53, "lengths_Å": {"Ge49–F85": 3.85, "Ge42–H86": 3.36, "F85–H86": 0.96, "Ge49–Ge42": 2.45}, "stiff_vibrations_per_cm": [2067, 2651, 3202], "bonded_neighbours_Å": {"Ge42": "Ge50 2.45, Ge37 2.45, Ge49 2.45, Ge34 2.47", "Ge49": "S73 2.24, Ge42 2.45, Ge41 2.46, Ge52 2.50", "F85": "H86 0.96", "H86": "F85 0.96"}, "loewdin_charges_e": {"Ge42": 0.0, "Ge49": 0.21, "F85": -0.47, "H86": 0.42, "mean of all atoms": 0.03}, "gap_eV": {"r²SCAN+rVV10": 1.37, "HSE06-D3(BJ)": 1.78}, "dipole_e_Å": -0.29}, {"state": "the saddle", "is": "a saddle", "energy_eV": 1.45, "lengths_Å": {"Ge49–F85": 2.1, "Ge42–H86": 1.88, "F85–H86": 1.08, "Ge49–Ge42": 3.22}, "angles_deg": {"H86–F85–Ge49": 85, "Ge42–Ge49–F85": 63, "F85–H86–Ge42": 166, "Ge49–Ge42–H86": 44}, "imaginary_wavenumber_per_cm": 297, "stiff_vibrations_per_cm": [1437, 2075, 2497], "bonded_neighbours_Å": {"Ge42": "H86 1.88, Ge50 2.45, Ge37 2.45, Ge34 2.46", "Ge49": "F85 2.10, S73 2.23, Ge52 2.49, Ge41 2.49", "F85": "H86 1.08, Ge49 2.10", "H86": "F85 1.08, Ge42 1.88"}, "loewdin_charges_e": {"Ge42": -0.2, "Ge49": 0.47, "F85": -0.41, "H86": 0.32, "mean of all atoms": 0.03}, "gap_eV": {"r²SCAN+rVV10": 1.27, "HSE06-D3(BJ)": 1.66}, "dipole_e_Å": -0.31}, {"state": "the path's end", "is": "a minimum", "energy_eV": 0.37, "lengths_Å": {"Ge49–F85": 1.77, "Ge42–H86": 1.53, "F85–H86": 2.29, "Ge49–Ge42": 3.7}, "stiff_vibrations_per_cm": [2072, 2087, 2475], "bonded_neighbours_Å": {"Ge42": "H86 1.53, Ge37 2.43, Ge34 2.43, Ge50 2.44", "Ge49": "F85 1.77, S73 2.23, Ge52 2.47, Ge41 2.57", "F85": "Ge49 1.77", "H86": "Ge42 1.53"}, "loewdin_charges_e": {"Ge42": 0.09, "Ge49": 0.68, "F85": -0.49, "H86": -0.04, "mean of all atoms": 0.03}, "gap_eV": {"r²SCAN+rVV10": 1.37, "HSE06-D3(BJ)": 1.77}, "dipole_e_Å": -0.42}]}, "structures": {"about": "Positions in Å of the reacting groups and the atoms that hold them, with the vacuum along +z. The minima and saddles are r²SCAN+rVV10's. The slab is periodic in its plane, so two bonded atoms may be printed a cell apart.", "the path's start": "Ge34 5.64 8.49 12.72; Ge37 8.49 5.65 12.45; Ge41 4.33 4.17 14.01; Ge42 7.14 6.99 13.99; Ge49 6.23 5.10 15.27; Ge50 9.05 7.93 15.21; Ge52 7.98 3.33 15.26; S73 5.89 5.51 17.45; F85 5.64 8.72 16.44; H86 6.54 8.78 16.77", "the saddle": "Ge34 5.70 8.51 12.70; Ge37 8.42 5.66 12.51; Ge41 4.28 4.09 14.05; Ge42 7.04 6.97 14.06; Ge49 6.08 4.40 15.75; Ge50 8.98 7.98 15.17; Ge52 8.20 3.17 15.29; S73 5.82 3.42 17.73; F85 5.74 6.28 16.61; H86 6.12 6.67 15.67", "the path's end": "Ge34 5.65 8.58 12.61; Ge37 8.47 5.64 12.43; Ge41 4.35 4.11 14.20; Ge42 7.15 7.11 13.82; Ge49 6.13 4.32 16.04; Ge50 8.95 7.95 15.23; Ge52 8.18 3.14 15.33; S73 5.80 3.06 17.85; F85 6.38 5.91 16.79; H86 6.14 6.20 14.53"}, "notes_on_the_results": {"doubts": ["Another proposed path, which might be lower, came to nothing in DFT. A fragment took another site first."]}, "run_times": ["search for the step's paths with the learned potential PET-MAD and D3(BJ) (86 atoms): 3,181 s on 16 vCPUs (Intel Xeon).", "starts for a second search with the learned potential PET-MAD and D3(BJ) (86 atoms): 160 s on 8 vCPUs (AMD EPYC).", "searches for saddles and their ends with a learned potential, and not DFT (86 atoms): 86 s on one shared H100.", "single points on a second search's paths with the learned potential PET-MAD and D3(BJ) (86 atoms): 44 s on 4 vCPUs (AMD EPYC).", "r²SCAN+rVV10 relaxation, with the learned potential PET-MAD choosing the steps, 10 runs (84 to 86 atoms): 60 to 420 s each on 16 vCPUs (AMD EPYC, Intel Xeon).", "r²SCAN+rVV10 single point, with a search for lower electronic states, 13 runs (84 to 86 atoms): 125 to 474 s each on 16 vCPUs (AMD EPYC, Intel Xeon, Intel Xeon 6975P-C).", "r²SCAN+rVV10 relaxation of a molecule in the DFT code, with the learned potential PET-MAD choosing the steps (2 atoms): 11 s on 8 vCPUs (AMD EPYC).", "r²SCAN+rVV10 single point of a molecule in the DFT code, with a search for lower electronic states (2 atoms): 17 s on 8 vCPUs (AMD EPYC).", "r²SCAN+rVV10 search for saddles and their ends in the DFT code, with the learned potential PET-MAD choosing the steps (86 atoms): 2,591 s on 16 vCPUs (Intel Xeon).", "search for the lowest product with the learned potential PET-MAD and D3(BJ) (86 atoms): 227 s on 16 vCPUs (AMD EPYC).", "first guesses at the step's saddles with the learned potential PET-MAD and D3(BJ) (86 atoms): 223 s on 16 vCPUs (AMD EPYC).", "relaxations with a learned potential, and not DFT (86 atoms): 30 s on one shared H100.", "checks of the proposed structures with the learned potential PET-MAD and D3(BJ) (86 atoms): 16 s on 8 vCPUs (Intel Xeon).", "rev-vdW-DF2 single point, with a search for lower electronic states, 2 runs (84 to 86 atoms): 78 to 149 s each on 16 vCPUs (AMD EPYC, Intel Xeon).", "RPBE single point, with a search for lower electronic states, 2 runs (84 to 86 atoms): 70 to 128 s each on 16 vCPUs (AMD EPYC, Intel Xeon).", "HSE06-D3(BJ) single point, with a search for lower electronic states (86 atoms): 27 s on one H100.", "ωB97M-V single point, with a search for lower electronic states (86 atoms): 75 s on one H100.", "rev-vdW-DF2 single point of a molecule in the DFT code, with a search for lower electronic states (2 atoms): 9 s on 8 vCPUs (AMD EPYC).", "RPBE single point of a molecule in the DFT code, with a search for lower electronic states (2 atoms): 6 s on 8 vCPUs (AMD EPYC).", "HSE06-D3(BJ) single point of a molecule in the DFT code, with a search for lower electronic states (2 atoms): 12 s on 8 vCPUs (AMD EPYC).", "ωB97M-V single point of a molecule in the DFT code, with a search for lower electronic states (2 atoms): 30 s on 8 vCPUs (AMD EPYC).", "HSE06-D3(BJ) single point, with a search for lower electronic states (84 atoms): 975 s on 16 vCPUs (Intel Xeon).", "ωB97M-V single point, with a search for lower electronic states (84 atoms): 4,110 s on 16 vCPUs (Intel Xeon).", "rev-vdW-DF2 single points on 3 structures in the DFT code, with a search for lower electronic states (86 atoms): 396 s on 16 vCPUs (Intel Xeon).", "RPBE single points on 3 structures in the DFT code, with a search for lower electronic states (86 atoms): 185 s on 16 vCPUs (AMD EPYC).", "HSE06-D3(BJ) single points on 3 structures in the DFT code, with a search for lower electronic states (86 atoms): 3,449 s on 16 vCPUs (Intel Xeon).", "ωB97M-V single points on 3 structures in the DFT code, with a search for lower electronic states (86 atoms): 15,156 s on 16 vCPUs (Intel Xeon).", "r²SCAN+rVV10 force constants by finite differences in the DFT code, 4 runs (84 to 86 atoms): 708 to 1,391 s each on 16 vCPUs (AMD EPYC).", "r²SCAN+rVV10 force constants by finite differences in the DFT code (2 atoms): 25 s on 8 vCPUs (AMD EPYC)."]}